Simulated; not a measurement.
{"formula": "RbBa4Sb3O", "space_group": "I4/mcm", "property": "orbital make-up of the electronic states", "method": {"name": "r²SCAN+rVV10, with Löwdin's projections of the states", "program": "our DFT code", "known_error": "In our tests on 61 crystals, our DFT code and VASP agreed within 0.05 eV on a centre and 1 point on a share nine times in ten, but another choice of orbitals often changes a share by 10 to 60% of itself, and typically moves a centre by 0.1 eV, or by 0.3 for an early metal's d and 0.7 for a metal's p."}, "notes": ["Our DFT code projects the states on free atoms' orbitals, made orthogonal by Löwdin's method, and our own script averages over energy, so counts and shares are approximate.", "A shell's centre is the mean energy of the middle 80% of its filled states, over all its element's atoms, and its marks are the means around their 10% and 90% points. Its count includes its share of the bonds, so a formally empty shell has one too.", "What a shell has below the lowest energy that is counted, as in the 2s bands of N, O and F, is left out, so its count can be short.", "Energies are from the valence-band top, and states are counted down to −12 eV, or −17 for Rb 4p, Ba 5p and Sb 5s. A shell may have gaps between its marks, so its centre is a mean and needn't be a level. Weight in a distant band can pull a mark far out, and the centre too.", "The shares of the highest filled and the lowest empty state are means over any states that are degenerate with them. Those within 0.3 eV can differ, since a flatter band nearby can outweigh that state.", "The rest of the states lies in shells that aren't named, such as most elements' outer s, or in no orbital, as between the atoms. Most metals' empty p shells aren't projected on, so their neighbours' counts and shares take in part of that weight.", "The empty d shell of Ba is projected on for the shares, and not for the counts.", "The d shell of Ba is wide enough to take in part of the neighbours' states, so its weight in the filled states can be too high.", "These states are calculated without spin–orbit coupling, which would split Ba 5p, Rb 4p and Sb 5p.", "The remaining notes are on the crystal's structure and ground state.", "Without spin–orbit coupling, a narrow gap in r²SCAN+rVV10 of a compound of Sb, Te, Hg or Tl can be too wide as well as too narrow."], "structure": {"cell": {"a": 8.954, "c": 16.461}, "sites": [["Rb", "4c", 0, 0, 0], ["Ba", "16l", 0.1577, 0.6577, 0.1549], ["Sb", "4a", 0, 0, 0.25], ["Sb", "8h", 0.3863, 0.8863, 0], ["O", "4b", 0, 0.5, 0.25]], "relaxed_in": "r²SCAN+rVV10", "starting_structure": "a calculated one from the Materials Project"}, "values": {"filled_shells": {"Rb 4p": {"electrons_per_atom": 6.0, "centre_eV": -11.68, "lower_mark_eV": -11.7, "upper_mark_eV": -11.7}, "Ba 5p": {"electrons_per_atom": 5.9, "centre_eV": -13.29, "lower_mark_eV": -13.7, "upper_mark_eV": -12.8}, "Sb 5s": {"electrons_per_atom": 1.8, "centre_eV": -8.05, "lower_mark_eV": -9.4, "upper_mark_eV": -7.2}, "Sb 5p": {"electrons_per_atom": 4.5, "centre_eV": -1.18, "lower_mark_eV": -2.4, "upper_mark_eV": -0.4}, "O 2p": {"electrons_per_atom": 5.3, "centre_eV": -2.86, "lower_mark_eV": -3.0, "upper_mark_eV": -2.4}}, "shares_within_0.3_eV_of_the_valence_band_top_percent": {"Sb 5p": 78, "Ba 5d": 17, "the rest": 5}, "shares_within_0.3_eV_of_the_conduction_band_bottom_percent": {"Ba 5d": 47, "Sb 5p": 36, "Sb 5s": 4, "O 2p": 1, "the rest": 12}, "shares_of_the_highest_filled_state_percent": {"Sb 5p": 83, "Ba 5d": 13, "the rest": 5}, "shares_of_the_lowest_empty_state_percent": {"Ba 5d": 51, "Sb 5p": 33, "Sb 5s": 4, "the rest": 11}}, "ground_state": {"method": "r²SCAN+rVV10", "program": "our DFT code", "energy_above_hull_meV_per_atom": 0, "magnetic_order": "none"}, "notes_on_the_results": {"notes": ["The highest energy at which Rb 4p holds most of the states is −11.64 eV, and the next band begins 2.25 eV above that. The highest energy at which Ba 5p holds most of the states is −12.54 eV, and the next band begins 0.80 eV above that."]}, "run_times": {"this_property": ["Our DFT code, r²SCAN+rVV10 single point with density of states, 2 runs (18 atoms, 4×4×4 k-mesh, 7×7×7 k-mesh for the density of states): 45 to 52 s each on 16 vCPUs (AMD EPYC).", "Of these, the runs added for the analysis of the shells (methods run: r²SCAN+rVV10) used 14 vCPU-minutes.", "Of these, the runs added for the analysis of the band edges (methods run: r²SCAN+rVV10) used 12 vCPU-minutes.", "A calculation may also rest on runs that weren't added for it."]}}